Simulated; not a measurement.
{"formula": "Ca2SnO4", "space_group": "Pbam", "property": "point defect", "of": {"defect": "interstitial Ca"}, "method": {"name": "r²SCAN supercell at one k-point, searched from several starting structures in PBEsol, relaxed in VASP, given its energies by single points in our DFT code, corrected for its size, and set against HSE06's band edges, with VASP's changes of energy in a larger supercell of 224 atoms", "program": "VASP 6.6.1 for the supercells' structures, with our DFT code for their energies, our DFT code for the band edges and the permittivity, and pydefect 0.10.1 for the correction", "known_error": "This sort of defect wasn't checked systematically, but donors' levels deeper than 0.1 eV were 0.4 eV from measured ones on average, and anion vacancies' 0.6 eV; formation energies were 0.5 eV off for Schottky and Frenkel pairs, nearly all in halides, and a like calculation of neutral oxygen vacancies was 0.8 eV off; those tests had no larger supercell. All those tests but the oxygen vacancies' had VASP's energies for the supercells, and not our DFT code's. The cells weren't relaxed again in our DFT code, which would usually change the energies only slightly. A capture's relaxation and emission peak are more sensitive to that."}, "notes": ["Charges from +2 to 0 were calculated, in a supercell of 84 atoms whose images lie 11.3 Å apart. There, at one mean-value k-point, away from Γ, VASP relaxed 13 defect structures with PBEsol, and then, with r²SCAN, the best at each charge that the defect held. A relaxation stops, often at its first step in the second functional, once it is predicted to gain under 4 meV more in the first or 8 meV in the second, and that gain is counted. One that runs out of steps may have up to 50 meV left. The size correction (after Kumagai and Oba) uses a static permittivity of 10.6 to 12.8 by axis.", "Only its likeliest places were calculated, so a lower one may have been missed. Only the nearest neighbours are listed, so longer bonds may be left out. HSE06 often makes so wide a gap too narrow, by a few tenths of an eV or, in the widest, by over 2 eV, so levels may lie further from one edge or both than is given, and one just inside the true gap may be missed. The edges' error also passes into the formation energies of charged states, and of those with a shallow or localised carrier.", "The remaining notes are on the crystal's structure and ground state.", "The gap in r²SCAN is typically 20 to 30% too narrow, by our tests."], "caution": "Some of these results are doubtful; see the notes after them.", "structure": {"cell": {"a": 5.743, "b": 9.717, "c": 3.266}, "sites": [["Ca", "4g", 0.0702, 0.3184, 0], ["Sn", "2b", 0, 0, 0.5], ["O", "4g", 0.2274, 0.0483, 0], ["O", "4h", 0.1357, 0.8073, 0.5]], "relaxed_in": "r²SCAN", "starting_structure": "a measured one from the Crystallography Open Database"}, "values": {"host_band_gap_eV": 4.5, "stable_charges": [2, 0], "further_charges_may_be_stable": true, "transition_levels": [{"charges": "+2/0", "above_valence_band_eV": 3.44, "below_conduction_band_eV": 1.05}], "formation_energy_with_fermi_level_at_valence_band_top_eV": {"+2": -2.18, "+1": 1.66, "0": 4.7}, "formation_energy_with_fermi_level_in_mid_gap_eV": 2.31, "growth_for_these_energies": {"favours_the_defect": "most", "chemical_potentials_from_elements_at_0_K_eV": {"Ca": -3.31}, "in_equilibrium_with": ["elemental Sn", "solid CaO from the Materials Project"]}, "opposite_growth": {"chemical_potentials_from_elements_at_0_K_eV": {"Ca": -5.52}, "in_equilibrium_with": ["O₂ gas at 1000 K and 1 bar", "solid CaSnO₃ from the Materials Project"], "adds_to_formation_energy_eV": 2.21}, "capture_of_a_carrier": {"charge_before": 0, "captures": "hole", "zero_phonon_line_eV": 3.04, "relaxation_energy_eV": 0.99, "mean_phonon_energy_meV": 60, "huang_rhys_factor": null, "classical_barrier_to_nonradiative_capture_eV": null, "emission_peak_if_radiative_eV": 2.05, "emission_width_at_300_K_eV": 0.63}}, "ground_state": {"method": "r²SCAN", "program": "our DFT code", "energy_above_hull_meV_per_atom": 0, "magnetic_order": "none"}, "notes_on_the_results": {"notes": ["Aligned by the mean electrostatic potential, HSE06's valence-band top lies 0.72 eV below r²SCAN's, and its conduction-band bottom 0.25 eV above r²SCAN's, whose gap is 3.52 eV with the supercell's settings. These values leave out spin–orbit coupling, which hardly changes the ground state's gap. Unless it is said below, a deep level stays put while those edges move, so its depth changes by that edge's shift.", "The formation energies and levels are from single points in our DFT code with r²SCAN, at the same k-point, on the structures that VASP relaxed: the perfect cell's and the defect's at charges of +2, +1 and 0, and also as the trapped electron distorts it. The elements' energies are our DFT code's too, as the chemical potentials are. The structures, the spins, the orbitals that decide which states count, the changes in the larger supercell and the relaxation that follows a capture are VASP's. So are r²SCAN's own gap and band edges above, and the energy by which the perfect crystal traps a carrier, which therefore compares only roughly with the energies here.", "With r²SCAN, VASP also relaxed the states that are stable or nearly so in a larger supercell, of 224 atoms whose images lie 15.0 Å apart, and corrected them likewise. That changed their energies by 0.00 eV at +2, −0.19 eV at +1, −0.05 eV at +1 with the electron trapped and −0.14 eV at 0. The results include those changes, while the structures, the relaxation that follows a capture and any other state's energy are the first cell's. Counting from the valence-band top, the first cell alone gave (+2/0) at 3.51 eV.", "The level (+2/0) takes more than one electron at once (negative U), and there the charge +1 lies 0.40 eV higher.", "At a charge of +2, it has 5 O at 2.25 to 2.65 Å and 2 Ca at 2.74 Å. At a charge of 0, it has 5 O at 2.18 to 2.36 Å, and one Sn atom has moved 1.5 Å away from it.", "From its element at 0 K, whatever else that would form, it costs 3.31 eV less.", "At a charge of 0 the defect can capture a hole from the valence-band top, which frees 3.04 eV. The atoms then move, by 2.4 amu^½ Å in mass-weighted distance, and give 0.99 eV to phonons, so the emission peaks at 2.05 eV. Of that relaxation, 0.28 eV is the correction for the cell's size, mostly for the ions' polarisation beyond it. The motion and its forces are only those within the cell. By the forces that set off that motion, the phonons' mean energy is 60 meV. That makes the band 0.57 eV wide at half its height in the cold, and 0.63 eV at 300 K. The classical barrier to capture and the Huang–Rhys factor are too sensitive to the small forces that were left on the initial structure to be given. Any error in HSE06's gap passes into these energies. This capture is at the level (+1/0), 3.04 eV above the valence-band top and 1.46 eV below the conduction-band bottom. That isn't among the levels above, since the state at a charge of +1 misses being stable by 0.40 eV where it comes nearest. In that state, with one unpaired electron and 66% of the atoms' spin on one Sn and two O, it has 5 O at 2.17 to 2.36 Å, and one Sn atom has moved 1.4 Å away from it. Stiff modes rule the phonons' mean energy, so a Huang–Rhys factor made from it would be a lower bound. The hole is taken from its band's edge, though by this method it first traps itself in this crystal, by 0.57 eV, which would lower the zero-phonon line by as much. In our tests in GaN, this method's emission peaks were 0.15 to 0.9 eV too low.", "No run was made at a negative charge, since the search stops where PBEsol shows no level of the defect's own for more electrons, so such a state isn't ruled out.", "O₂ is taken as no richer than at 1000 K and 1 bar, and all else is at 0 K. With the Fermi level less than 1.09 eV above the valence-band top its energy is below zero, so it would form until it had pushed the Fermi level back."]}, "run_times": {"this_property": ["Our DFT code, r²SCAN single point, 6 runs: from 6 s (14 atoms, 60 k-points) to 83 s (85 atoms, 1 k-point, spin-polarised, charged cell) on 4 vCPUs (Intel Xeon), summing to 5.0 min.", "Our DFT code, HSE06 single point with band energies (14 atoms, 30 k-points, bands at 7 k-points): 50 s on 16 vCPUs (AMD EPYC).", "Our DFT code, r²SCAN single point with band energies, 2 runs (14 atoms, 135 k-points): 12 s (bands at 4 k-points) and 31 s (bands at 16 k-points) on 4 vCPUs.", "Our DFT code, r²SCAN DFPT Γ-point phonons, permittivity and Born charges with their ground state (14 atoms, 60 k-points, further k-points of its own for the field's response): 73 s on 4 vCPUs (Intel Xeon).", "pydefect, finite-size charge corrections, 19 runs: 2 to 7 s each on 4 vCPUs, summing to 47 s.", "Its runs, timed or not, include those on the perfect crystal, and any on an element, but not those behind its hull of competing phases."]}}